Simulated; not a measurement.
{"material": "amorphous Si₂N₂O", "defect": "C in place of Si", "method": "These results are calculated by density functional theory, in the hybrid HSE06 unless a key names another functional. The film is modelled by 6 periodic cells, with no surface, which were chosen from 32 for a low energy, a wide gap and few dangling bonds. First the learned potential PET-MAD-S 1.6 quenched 1 from the melt at about 60 K/ps, with springs to keep hot anions from pairing; learned NEP potentials quenched 5 from the melt at about 4 K/ps and a chosen density, with springs against gas molecules, and the learned PET-MAD-S 1.6 annealed those. r²SCAN then aged each by keeping whichever of over 100 local disturbances lowered it, and r²SCAN+rVV10 relaxed it to zero stress. Plain r²SCAN then relaxed its atoms once more. Each site is a random Si atom of a cell. The film only relaxes about the defect, and isn't melted or annealed with it, so an impurity that was there during growth may be bonded otherwise. Our plane-wave PAW DFT code relaxed each charge at fixed volume and spin, first in r²SCAN (500 eV) from distorted starts and from the neighbouring charges' structures, and then in HSE06 (450 eV) from the best of those, at the k-point (¼, ¼, ¼), with Γ too for the band edges. Spin–orbit coupling and zero-point motion are left out. Charged cells have Kumagai and Oba's correction, and vertical levels that of Gake et al., both in our own code, with the film's dielectric constants from perturbation theory in r²SCAN, at Γ in one to three of its cells.", "known_error": "In our tests, mostly on vacancies, H and main-group guests in oxides and nitrides, a site's thermodynamic level in HSE06 moved by 0.05 eV in VASP at the same structures (root mean square), by 0.2 in a cell four times as large, and by 0.2 with 60% more starts, which moved a mean of six sites by 0.1. Most hardly moved, and a few by 1 eV or more. Those starts moved HSE06's vertical levels by 0.4 eV, and formation energies in both HSE06 and r²SCAN by 0.2, apart from two sites in Si₃N₄. Where we compared them, HSE06's gaps of such cells lay from about 1.5 eV under measured ones (SiO₂ and AlN) to about 1 over (Nb₂O₅), so whether a level near an edge is in a real film's gap isn't settled.", "check_against_measurements": "We found no measured level of an identified defect in an amorphous nitride. In HSE06, eleven vertical levels in amorphous oxides were 0.9 eV from measured absorption, photoemission and detrapping energies (root mean square), which misses our bar of 0.6, though an absorption also has the attraction that these leave out. The error in a change was 1.2 eV, against 2.1 for predicting none. HSE06's thermodynamic levels in two silicate glasses failed against redox potentials in melts: under 80% of pairs were in order, and changes were worse than predicting none. A melt compensates each charge and these cells don't, and the errors follow the defect's charge, by about 1 eV for each unit.", "definitions": "A level is the Fermi level at which two relaxed charges are equal in energy, whatever barrier lies between them. A vertical level keeps the atoms of its first charge, and has no attraction between electron and hole. Each method's edges are its own highest filled and lowest empty levels of the same cell with nothing added. They can be tail states, and they and the film's own traps can lie on the miscoordinated atoms that a fast quench leaves. U is the level at which a charge gains an electron less that at which it loses one. It is given only at sites where every carrier is on or beside the defect, and the spin on the C changes in both steps with no bond between anions made or broken, so its mean needn't be the difference of the mean levels. A carrier counts as spread if under about half of it lies in a sphere of 15 atoms' volume. So small a cell can't hold a shallow, hydrogen-like state. A state with no unpaired electron is spin-restricted. Each method has its own state of each charge, which is the lowest that it found, except that one with a spread carrier has to be 0.7 eV lower to count, and one with a carrier trapped elsewhere 0.5 eV. Charges that weren't tried can be lower, as the film itself can trap further carriers. A bond is any contact within 0.45 Å of the covalent radii's sum that no third atom bridges at over 80°. Formation energies have the Fermi level at the method's own valence edge, and exchange atoms with graphite and Si. They leave out what the glass itself gained, where undoing the defect shows a gain. If the C held all the change, its formal valence would be the charge plus 4. An atom's spin or share is that in its Voronoi cell.", "charges_tried": ["+1", "0", "−1", "−2"], "site": "5 of 6", "place_angstrom": [-0.05, 0.58, 4.32], "bonds_of_the_Si_that_was_there_in_r2scan": "O at 1.60, O at 1.62, N at 1.71, N at 1.81 Å", "the_host_cells_atoms_by_number_of_bonds_in_r2scan": {"N": {"2": 1, "3": 41, "4": 2}, "O": {"2": 22}, "Si": {"4": 43, "5": 1}}, "structure_before_relaxing_made_from_the_r2scan_host": {"lattice_angstrom": [[11.337, 0.254, -0.166], [0.25, 10.984, -0.148], [-0.163, -0.148, 10.613]], "positions_angstrom": {"N1": [8.77, 9.13, 2.86], "N2": [8.17, 6.69, 4.06], "N3": [2.21, 6.44, 2.21], "N4": [10.74, 3.15, 1.56], "N5": [10.92, 9.67, 0.27], "N6": [0.51, 2.91, 10.1], "N7": [9.17, 7.46, 9.51], "N8": [11.46, 5.09, 3.51], "N9": [9.17, 4.62, 10.14], "N10": [5.64, 9.97, 2.73], "N11": [2.77, 4.83, 10.33], "N12": [8.68, 7.69, 6.68], "N13": [3.48, 1.18, 2.65], "N14": [6.34, 8.63, 5.38], "N15": [10.79, 10.63, 2.88], "N16": [7.32, 0.22, 6.13], "N17": [9.13, 4.55, 5.44], "N18": [8.39, 0.29, 0.86], "N19": [7.36, 4.24, 8.06], "N20": [2.13, 9.41, 2.17], "N21": [6.39, 2.25, 1.66], "N22": [6.63, 4.73, 0.22], "N23": [3.69, 10.61, 0.24], "N24": [2.83, 3.4, 8.26], "N25": [6.66, 5.74, 5.85], "N26": [4.66, 9.15, 8.93], "N27": [-0.02, 8.02, 7.86], "N28": [7.24, 9.33, 8.19], "N29": [7.6, 2.59, 5.81], "N30": [10.2, 1.32, 5.37], "N31": [10.31, 1.21, 9.96], "N32": [4.44, 4.2, 2.03], "N33": [9.78, 2.94, 7.61], "N34": [3.45, 2.3, 0.21], "N35": [5.73, 0.41, 10.11], "N36": [-0.3, 5.66, 1.09], "N37": [4.19, 8.08, 0.94], "N38": [4.15, 10.43, 4.59], "N39": [1.0, 0.55, 1.45], "N40": [5.65, 1.64, 4.31], "N41": [7.08, 4.03, 3.27], "N42": [8.21, 1.09, 3.54], "N43": [3.41, 0.74, 8.56], "N44": [2.04, 3.66, 2.07], "O45": [8.64, 6.83, 1.38], "O46": [0.62, 1.98, 3.82], "O47": [2.84, 9.79, 6.75], "O48": [6.75, 6.8, 8.35], "O49": [4.02, 7.91, 3.65], "O50": [6.67, 9.06, 0.22], "O51": [5.06, 2.29, 6.97], "O52": [0.52, 1.46, 7.72], "O53": [2.27, 8.54, 9.3], "O54": [2.73, 1.44, 6.12], "O55": [5.36, 10.58, 6.89], "O56": [0.43, 7.13, 10.02], "O57": [11.25, 7.84, 2.88], "O58": [0.29, 3.57, 5.98], "O59": [11.05, 6.5, 5.73], "O60": [10.46, 8.98, 5.14], "O61": [1.41, 10.69, 4.75], "O62": [4.72, 5.31, 7.98], "O63": [9.66, 9.9, 8.8], "O64": [2.25, 6.2, 8.05], "O65": [7.69, 2.3, 9.94], "O66": [6.42, 7.59, 2.35], "Si67": [3.5, 2.73, 1.89], "Si68": [10.39, 7.86, 6.36], "Si69": [8.01, 7.57, 2.63], "Si70": [0.58, 3.35, 2.93], "Si71": [7.11, 1.43, 0.35], "Si72": [10.76, 5.04, 5.11], "Si73": [2.3, 3.22, 9.9], "Si74": [8.93, 10.81, 2.35], "Si75": [6.29, 5.47, 7.53], "Si76": [9.74, 10.73, 10.17], "Si77": [7.59, 3.95, 9.79], "Si78": [2.58, -0.01, 1.77], "Si79": [4.69, 0.44, 3.59], "Si80": [3.08, 7.94, 2.29], "Si81": [6.16, 4.05, 1.64], "Si82": [10.33, 8.99, 3.55], "Si83": [6.17, 1.63, 5.98], "Si84": [8.44, 3.68, 6.85], "Si85": [0.15, 1.75, 0.7], "Si86": [1.32, 7.36, 8.69], "Si87": [10.75, 4.36, 0.34], "Si88": [8.49, 1.17, 5.27], "Si89": [0.49, 6.15, 2.53], "Si90": [9.52, 6.41, 0.11], "Si91": [6.78, 9.85, 6.6], "Si92": [10.94, 2.48, 6.42], "Si93": [6.19, 9.74, 9.46], "Si94": [2.82, 10.85, 5.51], "Si95": [10.83, 2.22, 8.73], "Si96": [7.42, 7.27, 5.51], "Si97": [6.92, 2.29, 3.3], "Si98": [4.01, 0.77, 10.15], "Si99": [7.69, 5.04, 4.53], "Si100": [3.54, 8.89, 10.19], "Si101": [3.5, 2.04, 7.45], "Si102": [8.02, 7.8, 8.29], "Si103": [5.09, 9.05, 4.19], "Si104": [0.59, 9.96, 1.65], "Si105": [10.56, 8.5, 9.36], "Si106": [3.0, 5.06, 1.48], "Si107": [4.04, 10.19, 7.76], "Si108": [3.27, 5.05, 8.63], "Si109": [5.71, 8.76, 1.49], "C110": [-0.05, 0.58, 4.32]}}, "gap_in_hse06_ev": 4.71, "gap_in_r2scan_ev": 3.81, "levels": [{"charges": "+1/0", "above_valence_edge_in_hse06_ev": 0.35, "below_conduction_edge_in_hse06_ev": 4.37, "above_valence_edge_in_r2scan_ev": -0.22, "notes_on_hse06": ["Here a carrier lies mainly on the film's atoms beyond the defect's first neighbours at charge +1, in a trap that the film has anyway or that the defect made."]}, {"charges": "0/−1", "above_valence_edge_in_hse06_ev": 2.29, "below_conduction_edge_in_hse06_ev": 2.42, "above_valence_edge_in_r2scan_ev": 1.64}, {"charges": "−1/−2", "above_valence_edge_in_hse06_ev": 2.41, "below_conduction_edge_in_hse06_ev": 2.3, "above_valence_edge_in_r2scan_ev": 1.86}], "vertical_levels": [{"from_charge": "0", "to_charge": "−1", "above_valence_edge_in_hse06_ev": 3.45, "below_conduction_edge_in_hse06_ev": 1.27}, {"from_charge": "−1", "to_charge": "0", "above_valence_edge_in_hse06_ev": 0.9, "below_conduction_edge_in_hse06_ev": 3.81}, {"from_charge": "−1", "to_charge": "−2", "above_valence_edge_in_hse06_ev": 5.54, "below_conduction_edge_in_hse06_ev": -0.83, "notes_on_hse06": ["Here it lies within the conduction band."]}, {"from_charge": "−2", "to_charge": "−1", "above_valence_edge_in_hse06_ev": 0.69, "below_conduction_edge_in_hse06_ev": 4.02}], "u_by_charge_in_hse06_ev": {"−1": 0.12}, "states_in_hse06": [{"charge": "+1", "unpaired_electrons": 1, "carriers": "some trapped elsewhere in the film", "lowest_of_the_charges_tried_at_fermi_levels": "below 0.35 eV", "formation_energy_in_r2scan_ev": 6.62, "correction_included_in_hse06_ev": 0.25, "bonds_of_the_added_C": "O at 1.28, O at 1.29, N at 1.38 Å", "atoms_with_most_spin": [{"atom": "N22", "spin": 0.84, "from_the_added_atom_angstrom": 7.3, "bonds": "Si at 1.74, Si at 1.75 Å"}], "unpaired_electrons_tried_in_either_method": [1], "starts": {"HSE06": 3, "r²SCAN": 11}, "largest_force_ev_per_angstrom": 0.031, "relaxed_positions_of_atoms_that_moved_over_0.15_angstrom": {"N15": [10.72, 10.51, 2.78], "N30": [10.39, 1.52, 5.27], "O46": [0.68, 1.97, 3.96], "O58": [0.34, 3.71, 6.05], "O61": [1.24, 11.05, 4.85], "Si81": [6.18, 3.99, 1.78], "Si92": [11.0, 2.64, 6.48], "C110": [0.19, 1.04, 4.7]}}, {"charge": "0", "unpaired_electrons": 0, "lowest_of_the_charges_tried_at_fermi_levels": "above 0.35 eV and below 2.29 eV", "formation_energy_in_r2scan_ev": 6.4, "bonds_of_the_added_C": "O at 1.28, O at 1.29, N at 1.38 Å", "other_minima": [{"uncorrected_energy_over_this_in_hse06_ev": 0.14, "unpaired_electrons": 0}], "unpaired_electrons_tried_in_either_method": [0], "starts": {"HSE06": 2, "r²SCAN": 10}, "largest_force_ev_per_angstrom": 0.012, "relaxed_positions_of_atoms_that_moved_over_0.15_angstrom": {"N15": [10.72, 10.51, 2.78], "N30": [10.39, 1.51, 5.27], "O58": [0.34, 3.7, 6.03], "O61": [1.24, 11.06, 4.85], "Si92": [11.0, 2.64, 6.48], "C110": [0.19, 1.04, 4.69]}}, {"charge": "−1", "unpaired_electrons": 1, "carriers": "on or beside the defect", "lowest_of_the_charges_tried_at_fermi_levels": "above 2.29 eV and below 2.41 eV", "formation_energy_in_r2scan_ev": 8.04, "correction_included_in_hse06_ev": 0.33, "bonds_of_the_added_C": "O at 1.37, O at 1.37, N at 1.44 Å", "atoms_with_most_spin": [{"atom": "C110", "spin": 0.67}], "unpaired_electrons_tried_in_either_method": [1], "starts": {"HSE06": 1, "r²SCAN": 11}, "largest_force_ev_per_angstrom": 0.01, "relaxed_positions_of_atoms_that_moved_over_0.15_angstrom": {"N5": [11.04, 9.71, 0.14], "N15": [10.68, 10.43, 2.7], "N30": [10.38, 1.52, 5.3], "O46": [0.74, 2.11, 4.05], "O47": [2.8, 9.94, 6.72], "O58": [0.32, 3.73, 6.11], "O61": [1.26, 11.04, 4.79], "Si88": [8.63, 1.18, 5.21], "Si94": [2.75, 11.02, 5.48], "C110": [0.11, 1.0, 4.54]}}, {"charge": "−2", "unpaired_electrons": 0, "carriers": "on or beside the defect", "lowest_of_the_charges_tried_at_fermi_levels": "above 2.41 eV", "formation_energy_in_r2scan_ev": 9.9, "correction_included_in_hse06_ev": 1.2, "bonds_of_the_added_C": "O at 1.40, O at 1.40, N at 1.49, Si at 1.82 Å", "unpaired_electrons_tried_in_either_method": [0, 2], "starts": {"HSE06": 1, "r²SCAN": 17}, "largest_force_ev_per_angstrom": 0.031, "relaxed_positions_of_atoms_that_moved_over_0.15_angstrom": {"N5": [11.04, 9.71, 0.13], "N15": [10.68, 10.46, 2.7], "O52": [0.65, 1.49, 7.83], "O54": [2.89, 1.53, 6.13], "O58": [0.34, 3.76, 6.12], "O61": [1.32, 11.07, 4.79], "Si88": [8.61, 1.13, 5.19], "Si92": [11.21, 2.46, 6.36], "C110": [0.33, 1.27, 5.04]}}]}